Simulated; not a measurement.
{"material": "amorphous Ga₂O₃", "defect": "Te in place of Ga", "method": "These results are calculated by density functional theory, in the hybrid HSE06 unless a key names another functional. The film is modelled by 6 periodic cells, with no surface, which were chosen from 8 for a low energy and a wide gap. First the learned potential PET-MAD-S 1.6 quenched them from the melt at about 50 K/ps, with springs to keep hot anions from pairing. r²SCAN then aged each by keeping whichever of over 100 local disturbances lowered it, and r²SCAN+rVV10 relaxed it to zero stress. Plain r²SCAN then relaxed its atoms once more. Each site is a random Ga atom of a cell. The film only relaxes about the defect, and isn't melted or annealed with it, so an impurity that was there during growth may be bonded otherwise. Our plane-wave PAW DFT code relaxed each charge at fixed volume and spin, first in r²SCAN (500 eV) from distorted starts and from the neighbouring charges' structures, and then in HSE06 (450 eV) from the best of those, at the k-point (¼, ¼, ¼), with Γ too for the band edges. Spin–orbit coupling and zero-point motion are left out. Charged cells have Kumagai and Oba's correction, and vertical levels that of Gake et al., both in our own code, with the film's dielectric constants from perturbation theory in r²SCAN, at Γ in one to three of its cells.", "known_error": "In our tests, mostly on vacancies, H and main-group guests in oxides and nitrides, a site's thermodynamic level in HSE06 moved by 0.05 eV in VASP at the same structures (root mean square), by 0.2 in a cell four times as large, and by 0.2 with 60% more starts, which moved a mean of six sites by 0.1. Most hardly moved, and a few by 1 eV or more. Those starts moved HSE06's vertical levels by 0.4 eV, and formation energies in both HSE06 and r²SCAN by 0.2, apart from two sites in Si₃N₄. Where we compared them, HSE06's gaps of such cells lay from about 1.5 eV under measured ones (SiO₂ and AlN) to about 1 over (Nb₂O₅), so whether a level near an edge is in a real film's gap isn't settled.", "check_against_measurements": "In HSE06, eleven vertical levels in amorphous oxides were 0.9 eV from measured absorption, photoemission and detrapping energies (root mean square), which misses our bar of 0.6, though an absorption also has the attraction that these leave out. The error in a change was 1.2 eV, against 2.1 for predicting none. HSE06's thermodynamic levels in two silicate glasses failed against redox potentials in melts: under 80% of pairs were in order, and changes were worse than predicting none. A melt compensates each charge and these cells don't, and the errors follow the defect's charge, by about 1 eV for each unit.", "definitions": "A level is the Fermi level at which two relaxed charges are equal in energy, whatever barrier lies between them. A vertical level keeps the atoms of its first charge, and has no attraction between electron and hole. Each method's edges are its own highest filled and lowest empty levels of the same cell with nothing added. They can be tail states, and they and the film's own traps can lie on the miscoordinated atoms that a fast quench leaves. U is the level at which a charge gains an electron less that at which it loses one. It is given only at sites where every carrier is on or beside the defect, and the spin on the Te changes in both steps with no bond between anions made or broken, so its mean needn't be the difference of the mean levels. A carrier counts as spread if under about half of it lies in a sphere of 15 atoms' volume. So small a cell can't hold a shallow, hydrogen-like state. A state with no unpaired electron is spin-restricted. Each method has its own state of each charge, which is the lowest that it found, except that one with a spread carrier has to be 0.7 eV lower to count, and one with a carrier trapped elsewhere 0.5 eV. Charges that weren't tried can be lower, as the film itself can trap further carriers. A bond is any contact within 0.45 Å of the covalent radii's sum that no third atom bridges at over 80°. Formation energies have the Fermi level at the method's own valence edge, and exchange atoms with trigonal Te and α-Ga. They leave out what the glass itself gained, where undoing the defect shows a gain. If the Te held all the change, its formal valence would be the charge plus 3. An atom's spin or share is that in its Voronoi cell.", "charges_tried": ["+3", "+2", "+1", "0"], "site": "2 of 6", "place_angstrom": [4.9, 5.85, 9.79], "bonds_of_the_Ga_that_was_there_in_r2scan": "O at 1.83, O at 1.86, O at 1.91, O at 1.92, O at 2.03 Å", "the_host_cells_atoms_by_number_of_bonds_in_r2scan": {"Ga": {"4": 19, "5": 19, "6": 4}, "O": {"2": 2, "3": 53, "4": 8}}, "structure_before_relaxing_made_from_the_r2scan_host": {"lattice_angstrom": [[10.772, 0.074, 0.26], [0.074, 10.744, 0.221], [0.26, 0.223, 10.659]], "positions_angstrom": {"Ga1": [8.66, 9.15, 8.93], "Ga2": [5.09, 0.14, 0.2], "Ga3": [2.61, 4.61, 4.23], "Ga4": [6.27, 3.37, 10.54], "Ga5": [1.39, 2.46, 10.1], "Ga6": [2.58, 6.67, 6.36], "Ga7": [7.23, 2.0, 4.93], "Ga8": [5.84, 1.56, 8.2], "Ga9": [10.03, 5.46, 1.34], "Ga10": [8.7, 2.37, 1.81], "Ga11": [0.92, 3.1, 2.36], "Ga12": [4.63, 1.23, 5.63], "Ga13": [5.24, 5.26, 2.27], "Ga14": [0.95, 8.96, 5.02], "Ga15": [7.4, 4.46, 7.57], "Ga16": [3.65, 9.39, 5.98], "Ga17": [5.76, 6.94, 7.0], "Ga18": [5.61, 9.08, 8.8], "Ga19": [10.11, 10.98, 7.26], "Ga20": [9.74, 5.95, 9.29], "Ga21": [10.93, 10.79, 10.36], "Ga22": [0.41, 8.39, 1.91], "Ga23": [4.31, 2.28, 2.69], "Ga24": [1.49, 1.57, 4.85], "Ga25": [3.27, 7.55, 3.47], "Ga26": [2.95, 7.79, 0.25], "Ga27": [2.09, 5.26, 9.38], "Ga28": [6.81, 7.63, 3.38], "Ga29": [5.12, 10.07, 3.13], "Ga30": [4.14, 4.08, 7.22], "Ga31": [7.16, 9.95, 5.97], "Ga32": [2.99, 10.2, 9.19], "Ga33": [10.86, 6.23, 4.3], "Ga34": [8.72, 1.88, 9.46], "Ga35": [8.7, 7.21, 5.88], "Ga36": [10.79, 3.38, 7.6], "Ga37": [7.86, 4.56, 4.27], "Ga38": [0.92, 8.17, 8.23], "Ga39": [8.25, 9.91, 1.34], "Ga40": [9.87, 0.3, 3.76], "Ga41": [7.17, 7.0, 0.48], "O42": [4.91, 7.31, 8.68], "O43": [9.12, 5.75, 4.71], "O44": [6.49, 4.9, 9.56], "O45": [9.9, 7.72, 8.8], "O46": [0.0, 9.32, 3.41], "O47": [5.4, 2.18, 4.23], "O48": [10.19, 9.26, 0.9], "O49": [7.25, 8.33, 9.73], "O50": [1.88, 8.6, 6.65], "O51": [7.67, 6.41, 7.15], "O52": [7.63, 8.35, 4.84], "O53": [10.49, 6.78, 2.52], "O54": [9.76, 1.83, 7.86], "O55": [1.87, 6.68, 4.57], "O56": [4.22, 7.48, 5.95], "O57": [7.63, 2.39, 0.34], "O58": [6.4, 0.94, 6.41], "O59": [3.78, 5.7, 3.22], "O60": [2.92, 0.62, 5.48], "O61": [0.81, 2.96, 5.79], "O62": [2.79, 2.83, 3.59], "O63": [4.08, 10.0, 7.77], "O64": [4.41, 2.29, 7.21], "O65": [3.24, 6.23, 10.67], "O66": [2.99, 4.82, 6.01], "O67": [8.68, 9.83, 7.24], "O68": [0.93, 4.59, 3.46], "O69": [6.25, 10.74, 9.34], "O70": [5.49, 6.38, 0.83], "O71": [2.75, 9.14, 4.31], "O72": [7.65, 3.6, 5.84], "O73": [6.44, 10.37, 1.71], "O74": [6.34, 8.75, 7.12], "O75": [7.81, 8.09, 1.88], "O76": [0.24, 10.02, 8.37], "O77": [5.3, 10.18, 4.97], "O78": [8.8, 10.69, 10.13], "O79": [8.27, 0.46, 4.75], "O80": [1.9, 0.68, 9.81], "O81": [10.39, 1.86, 10.51], "O82": [0.31, 10.75, 5.48], "O83": [5.05, 8.21, 3.03], "O84": [5.1, 2.04, 10.06], "O85": [1.62, 6.39, 7.92], "O86": [5.66, 5.04, 6.9], "O87": [9.98, 3.72, 1.88], "O88": [4.32, 9.54, 10.5], "O89": [10.46, 7.62, 5.7], "O90": [0.43, 1.56, 3.26], "O91": [6.69, 5.75, 3.37], "O92": [9.4, 4.57, 8.15], "O93": [3.77, 4.57, 8.93], "O94": [4.09, 0.6, 1.95], "O95": [7.28, 2.7, 8.48], "O96": [0.46, 5.71, 10.17], "O97": [2.0, 8.68, 9.66], "O98": [8.96, 0.56, 2.13], "O99": [8.76, 5.98, 10.94], "O100": [7.85, 2.97, 3.35], "O101": [5.19, 3.55, 1.62], "O102": [2.24, 8.05, 1.91], "O103": [1.3, 3.58, 8.66], "O104": [1.89, 3.05, 0.83], "Te105": [4.9, 5.85, 9.79]}}, "gap_in_hse06_ev": 3.72, "gap_in_r2scan_ev": 2.51, "levels": [{"charges": "+3/+2", "above_valence_edge_in_hse06_ev": 1.6, "below_conduction_edge_in_hse06_ev": 2.12, "above_valence_edge_in_r2scan_ev": 0.7}, {"charges": "+2/+1", "above_valence_edge_in_hse06_ev": 1.02, "below_conduction_edge_in_hse06_ev": 2.7, "above_valence_edge_in_r2scan_ev": 0.23}, {"charges": "+1/0", "above_valence_edge_in_hse06_ev": 4.42, "below_conduction_edge_in_hse06_ev": -0.7, "above_valence_edge_in_r2scan_ev": 3.54, "notes_on_hse06": ["Here it lies above the conduction edge, so charge 0 is at best metastable."]}, {"charges": "+3/+1", "above_valence_edge_in_hse06_ev": 1.31, "below_conduction_edge_in_hse06_ev": 2.41, "above_valence_edge_in_r2scan_ev": 0.47}], "vertical_levels": [{"from_charge": "+3", "to_charge": "+2", "above_valence_edge_in_hse06_ev": 3.15, "below_conduction_edge_in_hse06_ev": 0.57}, {"from_charge": "+2", "to_charge": "+3", "above_valence_edge_in_hse06_ev": -0.46, "below_conduction_edge_in_hse06_ev": 4.18, "notes_on_hse06": ["Here it lies within the valence band."]}, {"from_charge": "+2", "to_charge": "+1", "above_valence_edge_in_hse06_ev": 2.43, "below_conduction_edge_in_hse06_ev": 1.28}, {"from_charge": "+1", "to_charge": "+2", "above_valence_edge_in_hse06_ev": -0.15, "below_conduction_edge_in_hse06_ev": 3.87, "notes_on_hse06": ["Here it lies within the valence band."]}, {"from_charge": "0", "to_charge": "+1", "above_valence_edge_in_hse06_ev": 1.95, "below_conduction_edge_in_hse06_ev": 1.76}], "u_by_charge_in_hse06_ev": {"+2": -0.58, "+1": 3.4}, "states_in_hse06": [{"charge": "+3", "unpaired_electrons": 0, "lowest_of_the_charges_tried_at_fermi_levels": "below 1.31 eV", "formation_energy_in_r2scan_ev": 0.57, "correction_included_in_hse06_ev": 1.81, "bonds_of_the_added_Te": "O at 1.81, O at 1.82, O at 1.83, O at 1.92, O at 1.98 Å", "other_minima": [{"uncorrected_energy_over_this_in_hse06_ev": 0.21, "unpaired_electrons": 0}], "unpaired_electrons_tried_in_either_method": [0, 2], "starts": {"HSE06": 2, "r²SCAN": 24}, "largest_force_ev_per_angstrom": 0.064, "relaxed_positions_of_atoms_that_moved_over_0.15_angstrom": {"Ga1": [8.37, 9.21, 8.98], "Ga3": [2.65, 4.44, 4.25], "Ga4": [6.23, 3.21, 10.78], "Ga5": [1.44, 2.3, 9.99], "Ga9": [9.95, 5.38, 1.21], "Ga11": [0.97, 2.99, 2.23], "Ga13": [5.26, 5.24, 2.49], "Ga15": [7.53, 4.4, 7.42], "Ga18": [5.4, 9.21, 8.85], "Ga20": [9.52, 6.0, 9.23], "Ga22": [0.26, 8.36, 1.96], "Ga26": [2.72, 8.12, 0.17], "Ga27": [1.75, 5.14, 9.07], "Ga32": [2.36, 10.12, 8.48], "Ga33": [10.94, 6.04, 4.06], "Ga35": [8.83, 7.3, 5.99], "Ga37": [8.02, 4.61, 4.25], "Ga38": [0.58, 8.07, 7.91], "O43": [9.29, 5.85, 4.8], "O44": [6.15, 4.78, 9.78], "O45": [9.69, 7.81, 8.99], "O46": [-0.15, 9.16, 3.53], "O49": [7.05, 8.32, 9.82], "O53": [10.44, 6.68, 2.39], "O55": [1.6, 6.86, 4.57], "O65": [3.18, 6.41, 10.82], "O67": [8.55, 9.93, 7.33], "O68": [1.1, 4.52, 3.29], "O76": [0.36, 10.09, 8.21], "O80": [1.89, 0.53, 9.67], "O85": [1.42, 6.33, 7.7], "O86": [5.71, 5.04, 7.09], "O88": [4.43, 9.42, 10.54], "O89": [10.42, 8.05, 6.38], "O93": [3.6, 4.76, 8.93], "O96": [0.32, 5.67, 10.03], "O97": [1.89, 8.55, 9.42], "O99": [8.61, 5.92, 10.91], "O103": [1.32, 3.43, 8.51], "O104": [1.89, 2.99, 0.69], "Te105": [4.73, 5.9, 9.99]}}, {"charge": "+2", "unpaired_electrons": 1, "carriers": "on or beside the defect", "formation_energy_in_r2scan_ev": 1.28, "correction_included_in_hse06_ev": 1.07, "bonds_of_the_added_Te": "O at 1.86, O at 1.91, O at 1.94, O at 1.97, O at 2.08 Å", "atoms_with_most_spin": [{"atom": "Te105", "spin": 0.33}, {"atom": "O65", "spin": 0.2, "from_the_added_atom_angstrom": 1.9, "bonds": "Ga at 1.89, Te at 1.94, Ga at 2.14 Å"}, {"atom": "O44", "spin": 0.19, "from_the_added_atom_angstrom": 1.9, "bonds": "Ga at 1.86, Te at 1.91 Å"}, {"atom": "O70", "spin": 0.11, "from_the_added_atom_angstrom": 2.1, "bonds": "Ga at 1.88, Ga at 1.88, Te at 2.08 Å"}], "other_minima": [{"uncorrected_energy_over_this_in_hse06_ev": 0.1, "unpaired_electrons": 1}], "unpaired_electrons_tried_in_either_method": [1], "starts": {"HSE06": 2, "r²SCAN": 23}, "largest_force_ev_per_angstrom": 0.018, "relaxed_positions_of_atoms_that_moved_over_0.15_angstrom": {"Ga2": [4.97, 0.06, 0.15], "Ga3": [2.74, 4.48, 4.0], "Ga4": [6.42, 3.22, 10.61], "Ga5": [1.41, 2.35, 9.7], "Ga6": [2.49, 6.4, 6.19], "Ga11": [1.04, 3.0, 2.04], "Ga12": [4.57, 1.11, 5.74], "Ga13": [5.41, 5.22, 2.43], "Ga14": [1.03, 9.12, 5.14], "Ga16": [4.02, 9.04, 5.96], "Ga17": [5.81, 6.78, 7.06], "Ga18": [5.6, 8.98, 9.01], "Ga19": [9.66, 11.06, 6.95], "Ga20": [9.5, 5.97, 9.31], "Ga21": [11.24, 10.53, 10.16], "Ga23": [4.42, 2.17, 2.68], "Ga24": [1.24, 1.84, 4.76], "Ga25": [3.22, 7.59, 3.33], "Ga26": [2.63, 8.14, 0.06], "Ga27": [1.8, 5.28, 9.1], "Ga31": [6.95, 9.88, 6.08], "Ga32": [2.44, 10.88, 7.5], "Ga33": [10.96, 5.99, 4.06], "Ga34": [8.86, 1.79, 9.5], "Ga35": [8.87, 7.41, 6.05], "Ga36": [10.56, 3.43, 7.4], "Ga37": [8.05, 4.66, 4.4], "Ga38": [0.64, 8.24, 7.95], "Ga41": [7.18, 7.12, 0.56], "O42": [5.02, 7.05, 8.85], "O43": [9.34, 5.9, 4.87], "O44": [6.33, 4.82, 9.65], "O45": [9.74, 7.69, 8.87], "O48": [10.13, 9.43, 0.98], "O50": [1.96, 9.15, 6.87], "O55": [1.7, 6.73, 4.53], "O56": [4.16, 7.18, 6.07], "O57": [7.86, 2.49, 0.34], "O60": [2.64, 1.18, 5.71], "O61": [0.39, 3.29, 5.46], "O62": [2.82, 2.77, 3.36], "O63": [4.18, 10.38, 7.24], "O65": [2.95, 6.49, 10.44], "O66": [2.98, 4.62, 5.83], "O67": [8.39, 9.73, 7.24], "O68": [1.17, 4.58, 3.07], "O69": [6.1, 10.71, 9.3], "O71": [2.84, 9.06, 4.45], "O74": [5.93, 8.66, 7.16], "O76": [-0.26, 10.0, 8.23], "O78": [8.55, 10.74, 10.18], "O79": [8.54, 0.66, 4.99], "O80": [1.95, 0.73, 8.94], "O81": [10.57, 1.59, 10.39], "O82": [0.32, 10.91, 5.49], "O85": [1.53, 6.51, 7.72], "O88": [4.44, 9.32, 10.51], "O89": [10.55, 8.08, 6.32], "O90": [0.45, 1.57, 3.09], "O91": [6.82, 5.8, 3.51], "O93": [3.57, 4.71, 8.76], "O96": [0.3, 5.62, 10.04], "O97": [1.51, 8.83, 9.65], "O98": [8.82, 0.63, 2.27], "O100": [7.85, 3.1, 3.43], "O101": [5.33, 3.52, 1.71], "O103": [1.19, 3.61, 8.36], "O104": [1.88, 2.98, 0.45], "Te105": [4.68, 5.69, 10.07]}}, {"charge": "+1", "unpaired_electrons": 0, "carriers": "on or beside the defect", "lowest_of_the_charges_tried_at_fermi_levels": "above 1.31 eV", "formation_energy_in_r2scan_ev": 1.51, "correction_included_in_hse06_ev": 0.35, "bonds_of_the_added_Te": "O at 1.91, O at 1.99, O at 2.01, O at 2.05, O at 2.22 Å", "other_minima": [{"uncorrected_energy_over_this_in_hse06_ev": 0.6, "unpaired_electrons": 0}], "unpaired_electrons_tried_in_either_method": [0, 2], "starts": {"HSE06": 3, "r²SCAN": 41}, "largest_force_ev_per_angstrom": 0.01, "relaxed_positions_of_atoms_that_moved_over_0.15_angstrom": {"Ga2": [4.96, 0.06, 0.15], "Ga3": [2.77, 4.48, 3.93], "Ga4": [6.47, 3.25, 10.52], "Ga5": [1.38, 2.38, 9.67], "Ga6": [2.47, 6.38, 6.16], "Ga10": [8.69, 2.47, 1.97], "Ga11": [1.09, 2.98, 2.03], "Ga13": [5.46, 5.22, 2.41], "Ga14": [1.02, 9.12, 5.11], "Ga16": [3.97, 9.04, 5.96], "Ga17": [5.77, 6.77, 7.1], "Ga18": [5.59, 8.89, 9.09], "Ga19": [9.63, 11.06, 6.94], "Ga20": [9.47, 5.97, 9.32], "Ga21": [11.25, 10.53, 10.15], "Ga22": [0.26, 8.4, 1.95], "Ga23": [4.49, 2.19, 2.63], "Ga24": [1.15, 1.86, 4.81], "Ga25": [3.21, 7.59, 3.3], "Ga26": [2.61, 8.09, 0.02], "Ga27": [1.79, 5.35, 9.07], "Ga30": [4.12, 4.01, 7.05], "Ga31": [6.88, 9.85, 6.13], "Ga32": [2.42, 10.92, 7.46], "Ga33": [10.95, 5.97, 4.08], "Ga34": [8.87, 1.77, 9.5], "Ga35": [8.84, 7.43, 6.09], "Ga36": [10.5, 3.47, 7.41], "Ga37": [8.02, 4.69, 4.51], "Ga38": [0.62, 8.26, 7.93], "Ga41": [7.2, 7.13, 0.61], "O42": [5.04, 6.99, 8.9], "O43": [9.33, 5.92, 4.91], "O45": [9.72, 7.69, 8.86], "O48": [10.13, 9.43, 0.98], "O50": [1.95, 9.18, 6.85], "O52": [7.62, 8.43, 4.99], "O55": [1.67, 6.76, 4.51], "O56": [4.12, 7.19, 6.07], "O57": [7.89, 2.51, 0.34], "O60": [2.61, 1.28, 5.7], "O61": [0.29, 3.32, 5.46], "O62": [2.88, 2.8, 3.23], "O63": [4.15, 10.44, 7.17], "O65": [2.88, 6.5, 10.32], "O66": [2.94, 4.61, 5.77], "O67": [8.35, 9.73, 7.25], "O68": [1.16, 4.57, 3.08], "O69": [6.03, 10.66, 9.29], "O70": [5.59, 6.37, 0.98], "O71": [2.82, 9.07, 4.42], "O74": [5.86, 8.65, 7.2], "O75": [7.83, 8.19, 2.0], "O76": [-0.29, 10.0, 8.23], "O78": [8.53, 10.74, 10.19], "O79": [8.58, 0.71, 5.01], "O80": [1.94, 0.76, 8.9], "O81": [10.58, 1.57, 10.39], "O82": [0.32, 10.92, 5.51], "O85": [1.46, 6.52, 7.65], "O88": [4.41, 9.29, 10.55], "O89": [10.51, 8.13, 6.32], "O90": [0.48, 1.58, 3.1], "O91": [6.81, 5.81, 3.58], "O92": [9.2, 4.59, 8.18], "O93": [3.53, 4.75, 8.64], "O95": [7.29, 2.6, 8.6], "O96": [0.28, 5.62, 10.03], "O97": [1.5, 8.85, 9.62], "O98": [8.82, 0.65, 2.28], "O99": [8.64, 5.97, 11.03], "O100": [7.89, 3.13, 3.49], "O101": [5.46, 3.51, 1.72], "O102": [2.12, 8.11, 1.83], "O103": [1.14, 3.65, 8.34], "O104": [1.89, 2.96, 0.42], "Te105": [4.64, 5.55, 10.09]}}, {"charge": "0", "unpaired_electrons": 1, "carriers": "on or beside the defect", "formation_energy_in_r2scan_ev": 5.05, "bonds_of_the_added_Te": "O at 1.91, O at 1.96, O at 2.19, O at 2.29, Ga at 2.77 Å", "atoms_with_most_spin": [{"atom": "Te105", "spin": 0.41}, {"atom": "O65", "spin": 0.2, "from_the_added_atom_angstrom": 2.2, "bonds": "Ga at 1.78, Ga at 1.95, Te at 2.19 Å"}, {"atom": "Ga4", "spin": 0.1, "from_the_added_atom_angstrom": 2.8, "bonds": "O at 1.84, O at 1.88, O at 1.89, O at 1.99, Te at 2.77 Å"}], "other_minima": [{"uncorrected_energy_over_this_in_hse06_ev": -0.35, "unpaired_electrons": 1, "carriers": "some spread over the cell"}, {"uncorrected_energy_over_this_in_hse06_ev": -0.1, "unpaired_electrons": 1, "carriers": "some spread over the cell"}], "unpaired_electrons_tried_in_either_method": [1], "starts": {"HSE06": 5, "r²SCAN": 42}, "largest_force_ev_per_angstrom": 0.014, "relaxed_positions_of_atoms_that_moved_over_0.15_angstrom": {"Ga2": [5.25, 0.58, 0.34], "Ga3": [2.7, 4.55, 4.12], "Ga4": [6.77, 3.64, 10.13], "Ga5": [1.42, 2.32, 9.88], "Ga9": [10.05, 5.31, 1.25], "Ga11": [1.13, 2.95, 2.21], "Ga12": [4.59, 1.11, 5.77], "Ga13": [5.34, 5.34, 2.45], "Ga15": [7.55, 4.52, 7.43], "Ga17": [5.67, 6.79, 7.12], "Ga18": [5.65, 8.87, 9.23], "Ga19": [9.71, 11.01, 6.94], "Ga20": [9.23, 5.78, 9.31], "Ga21": [11.19, 10.54, 10.17], "Ga22": [0.25, 8.39, 1.92], "Ga23": [4.52, 2.35, 2.76], "Ga25": [3.22, 7.64, 3.24], "Ga26": [2.47, 7.73, 0.0], "Ga27": [1.68, 5.17, 9.07], "Ga28": [6.78, 7.8, 3.53], "Ga31": [6.81, 9.79, 6.26], "Ga32": [3.07, 10.07, 8.9], "Ga33": [10.93, 6.02, 4.05], "Ga34": [8.88, 1.76, 9.44], "Ga35": [8.76, 7.37, 5.94], "Ga36": [10.7, 3.34, 7.37], "Ga37": [7.93, 4.71, 4.33], "Ga38": [0.49, 8.08, 7.86], "Ga41": [7.24, 7.09, 0.73], "O42": [4.97, 6.88, 8.98], "O43": [9.26, 5.94, 4.72], "O44": [7.44, 5.17, 9.24], "O45": [9.64, 7.57, 8.97], "O46": [-0.16, 9.2, 3.49], "O47": [5.5, 2.01, 4.32], "O49": [7.28, 8.41, 9.97], "O51": [7.51, 6.39, 6.78], "O52": [7.58, 8.52, 4.99], "O53": [10.55, 6.69, 2.35], "O55": [1.55, 6.86, 4.55], "O57": [7.91, 2.55, 0.27], "O60": [2.98, 0.66, 5.13], "O61": [0.77, 2.99, 5.57], "O62": [2.91, 2.88, 3.42], "O63": [4.03, 10.25, 7.43], "O65": [2.61, 6.18, 10.46], "O67": [8.34, 9.82, 7.33], "O68": [1.11, 4.54, 3.24], "O69": [5.76, 10.79, 9.52], "O70": [5.56, 6.42, 0.99], "O73": [6.48, 10.56, 1.81], "O74": [6.05, 8.6, 7.46], "O75": [7.83, 8.27, 2.06], "O76": [-0.26, 9.9, 8.26], "O78": [8.49, 10.75, 10.19], "O79": [8.65, 0.77, 5.02], "O80": [2.05, 0.6, 9.53], "O81": [10.54, 1.57, 10.36], "O84": [5.37, 2.4, 10.11], "O85": [1.39, 6.37, 7.71], "O86": [5.63, 4.9, 7.1], "O87": [10.12, 3.62, 1.93], "O88": [4.08, 9.1, 10.2], "O89": [10.34, 8.08, 6.34], "O90": [0.61, 1.43, 3.14], "O91": [6.69, 5.92, 3.61], "O92": [9.49, 4.67, 7.76], "O93": [3.47, 4.59, 8.77], "O96": [0.07, 5.3, 9.94], "O97": [1.65, 8.8, 9.4], "O99": [8.65, 5.95, 11.31], "O100": [7.87, 3.12, 3.39], "O101": [5.4, 3.65, 1.84], "O102": [2.1, 8.11, 1.76], "O103": [1.25, 3.41, 8.42], "O104": [1.93, 2.94, 0.6], "Te105": [4.63, 5.41, 10.13]}}]}